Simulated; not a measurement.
{"formula": "Y4Al2O9", "space_group": "P2_1/c", "property": "point defect", "of": {"defect": "Co on Y's site", "site": ["Y", "4e", 0.2764, 0.0941, 0.8051]}, "method": {"name": "HSE06 supercell at one k-point, with the atoms held where r²SCAN left them after a search in PBEsol, and corrected for its size", "program": "VASP 6.6.1, with our DFT code for the band gap and the permittivities, and pydefect 0.10.1 for the correction", "known_error": "Twelve levels of V to Ni in five semiconductors, none an oxide or halide, lay 0.2 eV too near the valence band on average and up to 0.75."}, "notes": ["The remaining notes are on the crystal's structure and ground state.", "The gap in r²SCAN is typically 20 to 30% too narrow, by our tests."], "caution": "Some of these results are doubtful; see the notes after them.", "values": {"stable_charges": null, "transition_levels": null}, "structure": {"cell": {"a": 7.347, "b": 10.415, "c": 11.135, "beta": 108.35}, "sites": [["Y", "4e", 0.0852, 0.117, 0.4117], ["Y", "4e", 0.2321, 0.6118, 0.7131], ["Y", "4e", 0.2764, 0.0941, 0.8051], ["Y", "4e", 0.4092, 0.6326, 0.0587], ["Al", "4e", 0.0883, 0.6801, 0.3842], ["Al", "4e", 0.4551, 0.1748, 0.1243], ["O", "4e", 0.0258, 0.5244, 0.3293], ["O", "4e", 0.0332, 0.2286, 0.7477], ["O", "4e", 0.1134, 0.7366, 0.5366], ["O", "4e", 0.1891, 0.0033, 0.6064], ["O", "4e", 0.3185, 0.7228, 0.3824], ["O", "4e", 0.3218, 0.2366, 0.9779], ["O", "4e", 0.3334, 0.0002, 0.3911], ["O", "4e", 0.4329, 0.0104, 0.1414], ["O", "4e", 0.4759, 0.2418, 0.7659]], "relaxed_in": "r²SCAN", "starting_structure": "a calculated one from the Materials Project"}, "ground_state": {"method": "r²SCAN", "program": "our DFT code", "energy_above_hull_meV_per_atom": 22, "magnetic_order": "none"}, "notes_on_the_results": {"notes": ["Charges from +4 to −4 were calculated, in a supercell of 120 atoms whose images lie 11.2 Å apart. There, at one mean-value k-point, away from Γ, VASP relaxed 48 defect structures with PBEsol, and then, with r²SCAN, the best at each charge that the defect held. A relaxation stops, often at its first step in the second functional, once it is predicted to gain under 4 meV more in the first or 8 meV in the second, and that gain is counted. One that runs out of steps may have up to 50 meV left. The size correction (after Kumagai and Oba) uses a static permittivity of 12.4 to 14.3 by axis. Of three sites it is on the one that is lowest at a charge of 0, by 0.55 and 0.70 eV in PBEsol. Its other charges were started only there, and on another site its levels may differ. Of the four sites that Y has, only three were calculated.", "VASP then ran HSE06 on nine of the defect's structures and on the perfect cell, with the atoms held. Those are the states that were stable in r²SCAN or might become so, and the hybrid hasn't tested any other charge. The valence-band top is the perfect cell's highest level, moved by r²SCAN's step from its k-point to the true top, and the gap of 6.1 eV is HSE06's by our DFT code.", "Its levels in HSE06 aren't settled, since not every run finished soundly.", "Counting from the valence-band top, the study from r²SCAN's energies, in the same gap, has (+2/+1) at 0.82 eV; (+1/0) at 1.39 eV; (0/−1) at 2.81 eV; (−1/−2) at 5.33 eV; (−2/−3) at 5.94 eV.", "These further numbers aren't settled. By HSE06's own states, at +1, 0, −1, −2, −3 and −4, (+1/0) lies 0.70 eV above the valence-band top, (0/−1) lies 2.34 eV above the valence-band top and (−1/−2) lies 0.54 eV below the conduction-band bottom.", "An electron that might trap itself beside it wasn't sought. Places off the site weren't searched at a charge of 0, and so small an ion may lie lower at one.", "Another form of this crystal is 2 meV per atom lower, so this one may be unstable to a distortion that this supercell can't hold."]}, "run_times": {"this_property": ["Our DFT code, r²SCAN single point (60 atoms, 12 k-points): 17 s on 16 vCPUs (AMD EPYC).", "Our DFT code, HSE06 single point with band energies (60 atoms, 6 k-points, bands at 1 k-point): 2.3 min on 32 vCPUs (AMD EPYC).", "Our DFT code, r²SCAN single point with band energies (60 atoms, 36 k-points, bands at 4 k-points): 21 s on 16 vCPUs (AMD EPYC).", "Our DFT code, r²SCAN DFPT Γ-point phonons, permittivity and Born charges with their ground state (60 atoms, 12 k-points, further k-points of its own for the field's response): 6.9 min on 16 vCPUs (AMD EPYC).", "pydefect, finite-size charge corrections, 60 runs: 2 to 4 s each on 4 vCPUs, summing to 2.8 min.", "Its runs, timed or not, include those on the perfect crystal, and the semilocal search for the defect's structures."]}}